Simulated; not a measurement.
{"formula": "Hg3ZrS2Cl6", "space_group": "P2_1/c", "property": "surface energy and band edges", "of": {"face": "(1 0 0)", "terminations": ["SCl, with 3 Hg at 1.10 Å beneath it as cut", "Cl, with Cl at 0.10 Å and Zr at 0.95 Å beneath it as cut"]}, "method": {"name": "r²SCAN+rVV10 on a slab, with HSE06 for the band edges that are marked so", "program": "dft", "known_error": "In our tests on ten faces, ionisation energies were on average 0.4 eV off in HSE06 and 0.8 in r²SCAN, and up to 1.1 and 1.7 too low (MgO), and seven faces' affinities 0.3 and 0.4 eV off on average, and up to 0.9 and 1.2; the surface energy is untested."}, "notes": ["The band edges are the crystal's own, and leave out the face's states in the gap, which either side may hold.", "Layers, chains or molecules can stay where the learned potential left them, with forces under the limit, so the outer atoms' moves are unsure.", "The slab's two sides differ, so its energy and stress are their means, and any pair of numbers is in the order of the terminations.", "The slab is bare and stoichiometric. A learned potential (PET-OMat) chose its cut and starting positions, from which r²SCAN+rVV10 relaxed it, with its middle held. A reconstruction may have been missed.", "The values leave out spin–orbit coupling.", "The remaining notes are on the crystal's structure and ground state.", "The gap of a halide in r²SCAN+rVV10 is typically 25 to 35% too narrow, by our tests."], "caution": "Some of these results are doubtful; see the notes after them.", "values": {"mean_surface_energy_J_per_m2": 0.37, "ionisation_energy_eV": [7.29, 8.34], "electron_affinity_eV": [4.17, 5.22], "ionisation_energy_hse06_eV": [7.75, 8.89], "electron_affinity_hse06_eV": [3.83, 4.97], "filled_surface_states_above_valence_top_eV": 0.29, "mean_tensile_surface_stress_averaged_over_directions_N_per_m": 0.1, "outer_atoms_move_out_from_slab_middle_A": [{"Cl": 0.09, "S": -0.01}, {"Cl": 1.12}]}, "structure": {"cell": {"a": 6.546, "b": 7.337, "c": 12.95, "beta": 92.29}, "sites": [["Hg", "2a", 0, 0, 0], ["Hg", "4e", 0.0081, 0.1971, 0.2631], ["Zr", "2d", 0.5, 0, 0.5], ["S", "4e", 0.1633, 0.5435, 0.6688], ["Cl", "4e", 0.1738, 0.6432, 0.9397], ["Cl", "4e", 0.3544, 0.0548, 0.6702], ["Cl", "4e", 0.3697, 0.2049, 0.9342]], "relaxed_in": "r²SCAN+rVV10", "starting_structure": "a measured one from the Crystallography Open Database", "slab": {"atoms": 72, "thickness_A": 19.6, "surface_cell": {"a": 7.34, "b": 12.95, "gamma": 90.0}}}, "ground_state": {"method": "r²SCAN+rVV10", "program": "dft", "energy_above_hull_meV_per_atom": 0, "magnetic_order": "none"}, "notes_on_the_results": {"notes": ["Relaxing moves Cl atoms by up to 2.5 Å, so the values are of a face that has rearranged, and may no longer end as it was cut.", "The cut breaks 2.1 Zr–Cl (2.48 Å) bonds per nm², besides 8.4 Hg–Cl (3.00 to 3.26 Å) contacts, for the two new faces together."]}, "run_times": {"this_property": ["The learned potential PET-OMat, first guess at the structure, which DFT may not use (24 atoms): 13 s on 4 vCPUs (AMD EPYC).", "The learned potential PET-OMat, screening and relaxations of candidate slabs, 3 runs (at most 128 atoms): from 1.7 min (1 face) to 9.4 min (14 faces) on 16 vCPUs (AMD EPYC), summing to 13 min.", "r²SCAN+rVV10 relaxation in a fixed cell, 6 runs (cell with vacuum): from 23 s (24 atoms, 9 k-points, 7 steps) to 2.5 min (120 atoms, 4 k-points, 8 steps) on 16 vCPUs (Intel Xeon), summing to 7.9 min.", "r²SCAN+rVV10 single point, 15 runs: from 11 s (24 atoms, 24 k-points) to 8.7 min (72 atoms, 40 k-points, cell with vacuum) on 16 vCPUs (Intel Xeon), summing to 21 min.", "r²SCAN+rVV10 single point (24 atoms, 4 k-points, cell with vacuum): 20 s on 4 vCPUs (Intel Xeon).", "r²SCAN+rVV10 single point with band energies, 3 runs (cell with vacuum): from 63 s (48 atoms, 12 k-points, bands at 16 k-points) to 5.7 min (120 atoms, 6 k-points, bands at 14 k-points) on 16 vCPUs (Intel Xeon), summing to 8.3 min.", "r²SCAN+rVV10 single point with band energies, 2 runs (24 atoms, bands at 1 k-point): 19 s (8 k-points) and 20 s (18 k-points) on 4 vCPUs (Intel Xeon).", "HSE06 single point with band energies (24 atoms, 8 k-points, bands at 5 k-points): 44 s on 16 vCPUs (Intel Xeon).", "HSE06 single point, 3 runs (cell with vacuum): from 30 s (24 atoms, 4 k-points) to 2.4 min (72 atoms, 2 k-points) on 16 vCPUs (Intel Xeon), summing to 4.0 min.", "Together these used 15 vCPU-hours.", "These runs were for 4 cuts of its faces together."]}}